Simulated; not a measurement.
{"formula": "CuNi2Te3", "space_group": "P2_1/m", "property": "Bader charges", "method": {"name": "r²SCAN+rVV10, with Bader's analysis of the density", "program": "our DFT code", "known_error": "In our tests on over 100 crystals, our DFT code's and VASP's mean charges of an element differed by 0.01 e in the median, and by about 0.3 e at most, in perchlorates, where our DFT code's match a calculation with all the electrons."}, "notes": ["Sites are numbered by element in the order of the structure's list, and are given only where an element's atoms differ by 0.05 e or more.", "A Bader charge is not an oxidation state: in a salt it's usually smaller, and in an alloy it also counts how the atoms share the space.", "Our own script averages the atoms' charges, and gives any maximum of the density on a bond between two like atoms of a non-metal or metalloid to those atoms.", "Electrons between the atoms, as in an electride, count as an atom's unless the density has a maximum there.", "The values leave out spin–orbit coupling."], "structure": {"cell": {"a": 7.494, "b": 3.603, "c": 9.835, "beta": 107.2}, "sites": [["Cu", "2e", 0.1037, 0.25, 0.0872], ["Ni", "2e", 0.5433, 0.25, 0.4278], ["Ni", "2e", 0.7145, 0.25, 0.7036], ["Te", "2e", 0.0743, 0.25, 0.818], ["Te", "2e", 0.2269, 0.25, 0.4782], ["Te", "2e", 0.4556, 0.25, 0.1716]], "relaxed_in": "r²SCAN+rVV10", "starting_structure": "a calculated one from the Open Quantum Materials Database"}, "values": {"mean_charges_e": {"Cu": 0.17, "Ni": 0.06, "Te": -0.09}, "charges_of_unlike_sites_e": {"Ni1": -0.02, "Ni2": 0.13, "Te1": -0.19, "Te2": 0.02, "Te3": -0.12}, "mean_basin_volumes_Å3": {"Cu": 13.1, "Ni": 12.1, "Te": 29.9}}, "ground_state": {"method": "r²SCAN+rVV10", "program": "our DFT code", "energy_above_hull_meV_per_atom": 75, "magnetic_order": "none"}, "run_times": {"this_property": ["Our DFT code, r²SCAN+rVV10 single point with Bader charges (12 atoms, 336 k-points): 26 s on 16 vCPUs (Intel Xeon)."]}}